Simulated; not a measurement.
{"formula": "Nb2RhAl3", "space_group": "P6_3/mmc", "property": "orbital make-up of the electronic states", "method": {"name": "r²SCAN, with Löwdin's projections of the states", "program": "our DFT code", "known_error": "In our tests on 61 crystals, our DFT code and VASP agreed within 0.05 eV on a centre and 1 point on a share nine times in ten, but another choice of orbitals often changes a share by 10 to 60% of itself, and typically moves a centre by 0.1 eV, or by 0.3 for an early metal's d and 0.7 for a metal's p."}, "notes": ["Our DFT code projects the states on free atoms' orbitals, made orthogonal by Löwdin's method, and our own script averages over energy, so counts and shares are approximate.", "A shell's centre is the mean energy of the middle 80% of its filled states, over all its element's atoms, and its marks are the means around their 10% and 90% points. Its count includes its share of the bonds, so a formally empty shell has one too.", "Energies are from the Fermi level, and states are counted down to −12 eV, or −17 for Nb 4d and Al 3p. A shell may have gaps between its marks, so its centre is a mean and needn't be a level. Weight in a distant band can pull a mark far out, and the centre too.", "Densities of states are of both spins, and are converged to about 5%, except beside narrow peaks and in dips. Those at the Fermi level are averaged over about 0.1 eV, so beside a steep edge they take in its tail.", "The rest of the states lies in shells that aren't named, such as most elements' outer s, or in no orbital, as between the atoms. Most metals' empty p shells aren't projected on, so their neighbours' counts and shares take in part of that weight."], "values": {"filled_shells": {"Nb 4d": {"electrons_per_atom": 4.3, "centre_eV": -1.72, "lower_mark_eV": -4.6, "upper_mark_eV": -0.4}, "Rh 4d": {"electrons_per_atom": 8.4, "centre_eV": -3.04, "lower_mark_eV": -4.8, "upper_mark_eV": -1.1}, "Al 3p": {"electrons_per_atom": 2.2, "centre_eV": -3.47, "lower_mark_eV": -7.2, "upper_mark_eV": -0.8}}, "states_at_the_fermi_level_per_eV_per_atom": 0.61, "mean_states_per_eV_per_atom_in_ranges_from_the_fermi_level": {"−1.5 to 0 eV": 0.84, "−0.3 to 0 eV": 0.61, "0 to 0.3 eV": 0.48, "0 to 1.5 eV": 0.38}, "shares_at_the_fermi_level_percent": {"Nb 4d": 54, "Al 3p": 20, "Rh 4d": 19, "the rest": 6}, "states_at_the_fermi_level_per_eV_per_atom_of_its_element": {"Nb 4d": 1.0, "Rh 4d": 0.71, "Al 3p": 0.25}}, "structure": {"cell": {"a": 5.203, "c": 7.885}, "sites": [["Nb", "4f", "1/3", "2/3", 0.0724], ["Rh", "2a", 0, 0, 0], ["Al", "6h", 0.8307, 0.6614, 0.25]], "relaxed_in": "r²SCAN", "starting_structure": "a calculated one from the Open Quantum Materials Database"}, "ground_state": {"method": "r²SCAN", "program": "our DFT code", "energy_above_hull_meV_per_atom": 0, "magnetic_order": "none"}, "notes_on_the_results": {"notes": ["Within 1.5 eV of the Fermi level the density of states, per eV and atom and averaged over about 0.1 eV, is highest (1.11) at −0.75 eV. It stays above half of that from −1.93 to +0.13 eV, which reaches beyond those 1.5 eV. Within 1.5 eV of the Fermi level it is lowest (0.21) at +0.35 eV."]}, "run_times": {"this_property": ["Our DFT code, r²SCAN single point with density of states (12 atoms, 320 k-points, 2,025-point k-mesh for the density of states): 14 s on 16 vCPUs (AMD EPYC)."]}}